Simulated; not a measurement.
{"material": "ZrO2 with Al on 6.25% of the cation sites and compensating vacancies on 1.56% of the O sites, as a (111) film at +1% biaxial strain", "series": ["Fluorite oxides with 2 Al on cation sites and 1 anion vacancy, in a cell of 32 formula units, as a (111) film at +1% strain: the host changes", "ZrO2 with 2 Al on cation sites and 1 anion vacancy, in a cell of 32 formula units, as a (111) film: the strain changes", "ZrO2 with 2 X on cation sites and 1 anion vacancy, in a cell of 32 formula units, as a (111) film at +1% strain: the element X changes"], "method": "Plane-wave PAW DFT in our DFT code, with static nuclei, in a neutral periodic cell of 32 formula units, Zr30Al2O63. Structures were searched with the learned potential PET-MAD, which also proposed the steps, and relaxed on r²SCAN+rVV10's forces at the k-point (¼, ¼, ¼). Values in r²SCAN, PBEsol and LDA are each relaxed again in that functional, on its own lattice, and HSE06's are single points on the r²SCAN+rVV10 structures. Energies, gaps and charges are taken on four k-points that include Γ, after a search for lower electronic states, which also tries spin in the main method, and in the others if the gap is narrow. A gap is between the last filled and the first empty level there, a defect's included. The smooth cutoff is centred at 570 eV, or 510 eV in HSE06. The film is a bulk cell with no surfaces, whose plane is held at this strain from the same composition's stress-free polar phase (positive is tensile). It can stretch and shear out of that plane. The polar phase's long axis is a, its polar and spacer layers alternate along b, and its polar axis is c. Space groups are those of the pure oxides. The starting state was tested for a plateau by relaxing its atoms further, towards 0.001 eV/Å, and then its cell if they moved, and any fall of over 0.5 meV per formula unit was kept. The reversed states and any minimum on a route weren't tested so. The cations are in one fixed quasi-random arrangement. Coordinations are Hoppe's effective ones, with their weighted bond lengths. The dopants' and vacancies' sites aren't searched again in the reversed state, so it can differ in energy. Uniform reversal is a climbing elastic band on which the rows of anions along c are held in step, as is the ions' net shift along a and b. The atoms are otherwise free. A barrier is its top over the starting state. That top wasn't tested for a second unstable direction, so a lower way may lie beside it. The polarisation is half the charge that a reversal moves along c, by Berry phases. Those phases, and the images' and the reversed state's energies, are at (¼, ¼, ¼). The steepest slope is the field along c at which the band's own path would run downhill throughout. Nothing is relaxed in a field, so it only estimates the intrinsic coercive field. Real films switch by nuclei and moving walls, at lower fields. The free path holds no atoms, and its barrier depends on the cell's size. It was searched with PET-MAD, on which its way between the saddles rests. The other methods have only the saddle that is highest in the main one.", "known_errors": ["The checks against measurements give mean differences, for r²SCAN+rVV10 unless another method is named. Our marks were set beforehand. A value's is in brackets, and changes between compositions or stresses have to be within 50% of their size, with 80% going the right way.", "The polarisation by the tetragonal route, against spontaneous ones inferred from Y-doped HfO2 films: 12% off on 3 values (mark 20%). This met our marks.", "That polarisation, against √3 times the remanent one of (111) HfO2 films with Ce, Y or Zr: 2.1 times as large on 5 values (mark 20%); the changes are 46% off; 2 of 2 go the right way. This missed our marks. A remanent value counts only the part of a film that is polar and switches.", "The steepest slope of a uniform reversal's energy against its polarisation, on the route where it's least, against the coercive fields along c of (111) HfO2 films with Ce, Y or Zr: 7.7 times as large on 5 values (mark 50%). This missed our marks. Films switch by nuclei and moving walls.", "Barriers have no measured values. Other dopants weren't checked, nor the effects of vacancies or strain.", "VASP's r²SCAN+rVV10 differs by 4% on 22 barriers (of 74 meV per formula unit on average).", "In undoped crystals, on 24 barriers (of 106 meV per formula unit on average), the differences from the RPA are 5% for r²SCAN+rVV10, 7% for r²SCAN, 5% for PBEsol, 9% for LDA and 12% for HSE06.", "The free path is searched twice, the second time harder, and the lower sound one is kept. ", "Our DFT code warns that the Berry phases' mesh is coarse, but 2×2×4 k-points changed 15 polarisations by 0.3% at most.", "Another quasi-random arrangement of the dopants changed 48 uniform barriers by 11% on average, and 37 meV per formula unit at most."], "doubts": ["Some of these results are doubtful; see the notes after them."], "starting_state": {"r²SCAN+rVV10": {"a_b_c_A": [5.287, 5.057, 5.074], "angles_deg": [90.9, 90.8, 90.7], "volume_per_cation_site_A3": 33.9, "by_element": {"Al": {"coordination": 5.0, "bond_A": 1.904, "bader_charge_e": 2.59}, "Zr": {"coordination": 6.5, "bond_A": 2.139, "bader_charge_e": 2.69}, "O": {"coordination": 3.2, "bond_A": 2.121, "bader_charge_e": -1.36}}, "mean_anion_shifts_from_fluorite_A": {"tetragonal_along_a": 0.362, "polar_along_c": 0.219, "antipolar_along_c": 0.234}, "mean_stress_in_the_plane_GPa": 2.4}, "gap_eV": {"r²SCAN+rVV10": 3.99, "HSE06": 5.1}}, "uniform_reversal": {"by the tetragonal structure": {"motion": "The threefold oxygens go back through their fluorite sites, and the same layers end polar.", "no_band_to_a_reversed_state": "In r²SCAN+rVV10 the reversed state relaxed to a structure nearer to the tetragonal phase. It ended 0.18 Å rms from the pure tetragonal phase, with 0 atoms over 0.7 Å from its sites, and 8% of the way to the antipolar phase.", "barrier_to_the_tetragonal_phase_meV_per_formula_unit": {"r²SCAN+rVV10": 14.0, "HSE06": 15.3}, "r²SCAN+rVV10": {"tetragonal_minimum": "yes", "anions'_mean_travel_against_the_cations_A": 0.212, "effective_charge_of_an_anion_over_that_travel_e": -1.98, "images": {"charge_switched_uC_per_cm2": [0.0, 5.4, 11.2, 18.5, 24.0, 31.1, 39.0], "energy_meV_per_formula_unit": [0.0, 3.4, 10.1, 14.0, 12.3, 7.3, 4.4], "largest_force_left_eV_per_A": 0.03}}, "top": {"r²SCAN+rVV10": {"a_b_c_A": [5.256, 5.075, 5.08], "angles_deg": [90.7, 91.0, 90.8], "volume_per_cation_site_A3": 33.87, "by_element": {"Al": {"coordination": 4.2, "bond_A": 1.853, "bader_charge_e": 2.59}, "Zr": {"coordination": 6.2, "bond_A": 2.133, "bader_charge_e": 2.69}, "O": {"coordination": 3.0, "bond_A": 2.109, "bader_charge_e": -1.36}}, "mean_anion_shifts_from_fluorite_A": {"tetragonal_along_a": 0.326, "polar_along_c": 0.113, "antipolar_along_c": 0.107}, "mean_stress_in_the_plane_GPa": 2.3}, "gap_eV": {"r²SCAN+rVV10": 4.17, "HSE06": 5.3}}}, "with the layers changing roles": {"motion": "The spacer layers turn polar as the polar ones turn into spacers. Halfway is the Pbcn structure, or the tetragonal one where the antipolar shift vanishes.", "barrier_meV_per_formula_unit": {"r²SCAN+rVV10": 26.5, "r²SCAN": 25.0, "PBEsol": 29.1, "HSE06": 25.1}, "polarisation_uC_per_cm2": {"r²SCAN+rVV10": 36.5, "r²SCAN": 34.4, "PBEsol": 39.0}, "steepest_slope_as_a_field_there_and_back_MV_per_cm": {"r²SCAN+rVV10": [4.8, 1.4], "r²SCAN": [5.0, 1.4], "PBEsol": [5.1, 2.1]}, "reversed_state's_energy_meV_per_formula_unit": {"r²SCAN+rVV10": 24.9, "r²SCAN": 22.9, "PBEsol": 25.6}, "antipolar_shift_near_halfway_A": {"r²SCAN+rVV10": 0.05, "r²SCAN": 0.05, "PBEsol": 0.05}, "r²SCAN+rVV10": {"polarisation_normal_to_the_film_uC_per_cm2": 21.0, "anions'_mean_travel_against_the_cations_A": 0.399, "effective_charge_of_an_anion_over_that_travel_e": -1.97, "images": {"charge_switched_uC_per_cm2": [0.0, 3.4, 6.9, 10.3, 14.5, 20.1, 26.7, 32.2, 40.9, 50.1, 58.2, 64.3, 73.1], "energy_meV_per_formula_unit": [0.0, 1.2, 4.1, 7.4, 11.4, 14.6, 14.6, 13.1, 14.5, 20.3, 25.3, 26.5, 24.9], "largest_force_left_eV_per_A": 0.03}}, "top": {"r²SCAN+rVV10": {"a_b_c_A": [5.284, 5.066, 5.084], "angles_deg": [90.7, 90.7, 90.6], "volume_per_cation_site_A3": 34.02, "by_element": {"Al": {"coordination": 4.8, "bond_A": 1.885, "bader_charge_e": 2.59}, "Zr": {"coordination": 6.2, "bond_A": 2.13, "bader_charge_e": 2.69}, "O": {"coordination": 3.1, "bond_A": 2.109, "bader_charge_e": -1.36}}, "mean_anion_shifts_from_fluorite_A": {"tetragonal_along_a": 0.345, "polar_along_c": -0.128, "antipolar_along_c": 0.15}, "mean_stress_in_the_plane_GPa": 2.3}, "gap_eV": {"r²SCAN+rVV10": 4.08, "HSE06": 5.18}}}, "across the cation planes": {"motion": "The threefold oxygens go on through a plane of cations, by the Pbcm structure. That moves charge the opposite way to the other two routes.", "barrier_meV_per_formula_unit": {"r²SCAN+rVV10": 142.1, "r²SCAN": 154.3, "PBEsol": 140.3, "LDA": 138.4, "HSE06": 172.1}, "polarisation_uC_per_cm2": {"r²SCAN+rVV10": 75.2, "r²SCAN": 76.8, "PBEsol": 73.7, "LDA": 73.4}, "steepest_slope_as_a_field_there_and_back_MV_per_cm": {"r²SCAN+rVV10": [16.2, 13.5], "r²SCAN": [16.4, 14.3], "PBEsol": [15.6, 14.0], "LDA": [16.7, 15.4]}, "reversed_state's_energy_meV_per_formula_unit": {"r²SCAN+rVV10": 17.9, "r²SCAN": 16.9, "PBEsol": 16.7, "LDA": 18.2}, "r²SCAN+rVV10": {"polarisation_normal_to_the_film_uC_per_cm2": 43.3, "anions'_mean_travel_against_the_cations_A": 0.803, "effective_charge_of_an_anion_over_that_travel_e": -2.01, "images": {"charge_switched_uC_per_cm2": [0.0, 8.9, 20.7, 36.3, 55.7, 78.8, 98.7, 114.7, 128.8, 141.6, 150.4], "energy_meV_per_formula_unit": [0.0, 8.1, 41.2, 84.1, 121.6, 141.8, 128.9, 96.2, 57.1, 26.4, 17.9], "largest_force_left_eV_per_A": 0.04}}, "top": {"r²SCAN+rVV10": {"a_b_c_A": [5.287, 4.999, 5.056], "angles_deg": [91.8, 90.9, 91.3], "volume_per_cation_site_A3": 33.38, "by_element": {"Al": {"coordination": 4.9, "bond_A": 1.915, "bader_charge_e": 2.59}, "Zr": {"coordination": 6.2, "bond_A": 2.137, "bader_charge_e": 2.67}, "O": {"coordination": 3.0, "bond_A": 2.107, "bader_charge_e": -1.35}}, "mean_anion_shifts_from_fluorite_A": {"tetragonal_along_a": 0.359, "polar_along_c": 0.638, "antipolar_along_c": 0.637}, "mean_stress_in_the_plane_GPa": 5.0}, "gap_eV": {"r²SCAN+rVV10": 3.77, "HSE06": 4.9}}}}, "easiest_uniform_route": {"r²SCAN+rVV10": "with the layers changing roles", "r²SCAN": "with the layers changing roles", "PBEsol": "with the layers changing roles", "HSE06": "with the layers changing roles"}, "lowest_free_path_found": {"search": "PET-MAD relaxed 8 paths, towards 2 reversed states. The one that was kept, by its r²SCAN+rVV10 top, began as the route with the layers changing roles, taken as a moving front. It has 2 high summits in PET-MAD, of which r²SCAN+rVV10 refined 1.", "barrier_meV_per_formula_unit": {"r²SCAN+rVV10": 24.8, "r²SCAN": 22.9, "PBEsol": 26.0, "LDA": 28.7, "HSE06": 22.9}, "r²SCAN+rVV10": {"barrier_eV_per_cell": 0.79, "barrier_over_the_lowest_uniform_one": 0.94, "rows_of_oxygen_at_the_top": {"under a fifth of the way": 0, "on their way": 3, "over four fifths of the way": 13}}, "top": {"r²SCAN+rVV10": {"a_b_c_A": [5.295, 5.061, 5.086], "angles_deg": [90.8, 90.5, 90.5], "volume_per_cation_site_A3": 34.07, "by_element": {"Al": {"coordination": 4.8, "bond_A": 1.883, "bader_charge_e": 2.59}, "Zr": {"coordination": 6.2, "bond_A": 2.132, "bader_charge_e": 2.69}, "O": {"coordination": 3.1, "bond_A": 2.111, "bader_charge_e": -1.36}}, "mean_anion_shifts_from_fluorite_A": {"tetragonal_along_a": 0.357, "polar_along_c": -0.155, "antipolar_along_c": 0.182}, "mean_stress_in_the_plane_GPa": 2.5}, "gap_eV": {"r²SCAN+rVV10": 4.02, "HSE06": 5.11}}}, "changes": {"from": "ZrO2 with Al on 6.25% of the cation sites and compensating vacancies on 1.56% of the O sites, as a (111) film at 0% biaxial strain", "the barrier to uniform reversal with the layers changing roles, in meV per formula unit": {"r²SCAN+rVV10": -0.3, "r²SCAN": -0.3, "PBEsol": 1.0, "HSE06": -0.8, "methods_agree_on_the_sign": "too close to tell among these, but there is no value in LDA"}, "the barrier to uniform reversal across the cation planes, in meV per formula unit": {"r²SCAN+rVV10": 11.1, "r²SCAN": 10.7, "PBEsol": 9.9, "LDA": 10.8, "HSE06": 10.2, "methods_agree_on_the_sign": "yes"}, "the barrier on the lowest free path found, in meV per formula unit": {"r²SCAN+rVV10": 1.7, "r²SCAN": 1.6, "PBEsol": 2.1, "LDA": 3.2, "HSE06": 1.6, "methods_agree_on_the_sign": "too close to tell"}, "the polarisation that reverses across the cation planes, in μC/cm²": {"r²SCAN+rVV10": 1.5, "r²SCAN": 1.7, "PBEsol": 1.6, "LDA": 1.5, "methods_agree_on_the_sign": "yes"}}, "r²SCAN+rVV10_structure_at_the_top_with_the_layers_changing_roles": {"cell_A": [[10.568, -0.056, -0.072], [-0.05, 10.133, -0.072], [-0.05, -0.056, 10.168]], "fractional_positions": {"Al": "0.0009 0.0017 0.0108; 0.2215 0.5012 0.2680", "Zr": "0.0136 0.9928 0.5322; 0.9973 0.2409 0.2591; 0.9935 0.2465 0.7787; 0.0094 0.4999 0.0238; 0.0154 0.4935 0.5188; 0.9930 0.7591 0.2671; 0.9759 0.7552 0.7724; 0.2374 0.0038 0.2675; 0.2589 0.0147 0.7546; 0.2599 0.2718 0.0404; 0.2595 0.2603 0.5167; 0.2396 0.4933 0.7727; 0.2571 0.7477 0.0267; 0.2620 0.7319 0.4996; 0.5022 0.9942 0.0289; 0.5040 0.9886 0.5234; 0.4971 0.2520 0.2792; 0.4846 0.2587 0.7857; 0.5138 0.4970 0.0304; 0.5177 0.4914 0.5254; 0.4942 0.7431 0.2733; 0.4808 0.7541 0.7746; 0.7388 0.9904 0.2772; 0.7314 0.9921 0.7745; 0.7579 0.2452 0.0229; 0.7643 0.2478 0.5241; 0.7503 0.4887 0.2739; 0.7385 0.4865 0.7754; 0.7564 0.7565 0.0260; 0.7608 0.7489 0.5205", "O": "0.1599 0.1388 0.1461; 0.0838 0.1110 0.3808; 0.1634 0.1163 0.6203; 0.0810 0.0849 0.8762; 0.1040 0.3834 0.1547; 0.1649 0.3813 0.3959; 0.1038 0.3639 0.6495; 0.1406 0.3705 0.9019; 0.1693 0.6159 0.1362; 0.0901 0.6162 0.3736; 0.1710 0.6043 0.6205; 0.0886 0.6381 0.8873; 0.0977 0.8802 0.1011; 0.1466 0.8654 0.3862; 0.1042 0.8764 0.6775; 0.4115 0.1474 0.1234; 0.3390 0.1234 0.3844; 0.4096 0.1244 0.6420; 0.3262 0.1581 0.8785; 0.3498 0.4003 0.1710; 0.4156 0.3544 0.4226; 0.3544 0.3786 0.6590; 0.3902 0.3933 0.9094; 0.4200 0.6555 0.1038; 0.3356 0.6142 0.3582; 0.4207 0.6375 0.6150; 0.3262 0.6492 0.8639; 0.3499 0.8894 0.1467; 0.3987 0.8631 0.3961; 0.3501 0.8754 0.6371; 0.3748 0.8920 0.8939; 0.6638 0.1022 0.1208; 0.5821 0.0991 0.3704; 0.6678 0.0976 0.6145; 0.5759 0.1030 0.8722; 0.6064 0.3620 0.1509; 0.6573 0.3617 0.3985; 0.6054 0.3565 0.6519; 0.6406 0.3615 0.9029; 0.6694 0.6050 0.1210; 0.5892 0.5987 0.3680; 0.6774 0.5967 0.6150; 0.5753 0.5996 0.8624; 0.5997 0.8629 0.1475; 0.6457 0.8584 0.3977; 0.6000 0.8587 0.6479; 0.6343 0.8615 0.8992; 0.9193 0.1276 0.1038; 0.8337 0.1439 0.3612; 0.9194 0.1397 0.6185; 0.8246 0.1505 0.8567; 0.8567 0.3745 0.1436; 0.9075 0.3812 0.3905; 0.8567 0.3823 0.6461; 0.8957 0.3876 0.8948; 0.9151 0.6389 0.1200; 0.8402 0.6429 0.3662; 0.9229 0.6442 0.6158; 0.8270 0.6453 0.8671; 0.8473 0.8719 0.1599; 0.8991 0.8843 0.4020; 0.8502 0.8816 0.6510; 0.8962 0.8928 0.9083"}}, "notes_on_the_results": {"doubts": ["In LDA, the reversed state of the route with the layers changing roles relaxed to a structure nearer to the tetragonal phase. It ended 0.15 Å rms from the pure tetragonal phase, with 0 atoms over 0.7 Å from its sites, and 8% of the way to the polar phase."]}, "run_times": ["tighter r²SCAN+rVV10 relaxations of the phases in our DFT code, 6 runs (95 atoms): 43 to 88 s each on 8 vCPUs (AMD EPYC, Intel Xeon).", "one route's r²SCAN+rVV10 relaxations and elastic bands in our DFT code, with starts and steps from PET-MAD, 3 runs (95 atoms): 905 to 1,362 s each on 8 vCPUs (AMD EPYC, Intel Xeon).", "a search for paths with PET-MAD, and its r²SCAN+rVV10 saddles in our DFT code, 2 runs (95 atoms): 527 to 1,353 s each on 16 vCPUs (AMD EPYC, Intel Xeon).", "r²SCAN+rVV10 single points in our DFT code, with a search for lower electronic states and Bader charges (95 atoms): 1,539 s on 8 vCPUs (Intel Xeon).", "the phases, bands and saddle relaxed again in r²SCAN, in our DFT code, with steps from PET-MAD, 2 runs (95 atoms): 98 to 1,739 s each on 8 vCPUs (AMD EPYC, Intel Xeon).", "tighter r²SCAN relaxations of the phases in our DFT code, 2 runs (95 atoms): 75 to 214 s each on 8 vCPUs (AMD EPYC).", "r²SCAN single points in our DFT code, with a search for lower electronic states (95 atoms): 484 s on 8 vCPUs (AMD EPYC).", "the phases, bands and saddle relaxed again in PBEsol, in our DFT code, with steps from PET-MAD, 2 runs (95 atoms): 80 to 957 s each on 8 vCPUs (AMD EPYC, Intel Xeon).", "tighter PBEsol relaxations of the phases in our DFT code, 2 runs (95 atoms): 71 to 557 s each on 8 vCPUs (AMD EPYC, Intel Xeon).", "PBEsol single points in our DFT code, with a search for lower electronic states (95 atoms): 153 s on 8 vCPUs (AMD EPYC).", "the phases, bands and saddle relaxed again in LDA, in our DFT code, with steps from PET-MAD, 2 runs (95 atoms): 53 to 779 s each on 8 vCPUs (AMD EPYC, Intel Xeon).", "tighter LDA relaxations of the phases in our DFT code, 2 runs (95 atoms): 21 to 305 s each on 8 vCPUs (AMD EPYC, Intel Xeon).", "LDA single points in our DFT code, with a search for lower electronic states (95 atoms): 156 s on 8 vCPUs (AMD EPYC).", "HSE06 single points in our DFT code, with a search for lower electronic states (95 atoms): 1,853 s on 16 vCPUs (AMD EPYC).", "HSE06 single points in our DFT code, with a search for lower electronic states, 2 runs (95 atoms): 13 to 62 s each on one H100.", "r²SCAN+rVV10 single points in our DFT code, with a search for lower electronic states and Berry phases (95 atoms): 1,243 s on 8 vCPUs (AMD EPYC).", "r²SCAN single points in our DFT code, with a search for lower electronic states and Berry phases (95 atoms): 1,228 s on 8 vCPUs (Intel Xeon).", "PBEsol single points in our DFT code, with a search for lower electronic states and Berry phases (95 atoms): 291 s on 8 vCPUs (Intel Xeon).", "LDA single points in our DFT code, with a search for lower electronic states and Berry phases (95 atoms): 76 s on 8 vCPUs (AMD EPYC)."]}